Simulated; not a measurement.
{"material": "Ga(010) on WSi-ended W₅Si₃(110) (W₅Si₃ structure)", "family": "metal films on silicides and a germanide", "design": {"metal": "Ga(010)", "substrate": "W5Si3(110):WSi"}, "interface": "Ga(010) on WSi-ended W₅Si₃(110) (W₅Si₃ structure)", "metal_structure": "α-gallium", "model": "A clean film on a clean face, at 0 K. It is strained to a common cell with at least six of its atoms to a layer, and never to a smaller one or a multiple of that, even where the two lattices match, so it usually meets the face at many different sites. The work of adhesion is the work to part them, or twice the metal's surface energy if that is less. The contact angle follows from it by the Young–Dupré equation.", "method": "r²SCAN+rVV10 with PAW at 450 eV, in the DFT code. The learned potential PET-MAD searched for the face's reconstruction and the film's placing, and DFT relaxed the lowest that it found, with the ceramic's lower half held and the film's outer layers rigid. There is no dipole correction. Each material's crystal and surface energy, and an insulator's band edges, were calculated once beforehand, and aren't among this design's timed runs.", "check_against_measurements": {"summary": "No measurement of wetting was found for these crystals, so the values are unchecked. On insulating oxides and halides, the same method's changes were 0.73 J/m² off, against 0.84 for predicting none.", "properties": {}}, "warnings": ["This face's ending names its highest atoms, or an ionic crystal's highest cation, which needn't make up its whole outer plane."], "caution": "Some of these results are doubtful; see the notes after them.", "work_of_adhesion_J_per_m2": 2.64, "work_to_part_J_per_m2": 3.42, "work_to_part_before_sides_relax_J_per_m2": 3.7, "work_to_part_by_PET_MAD_J_per_m2": 2.87, "contact_angle_degrees": 0, "metal_surface_energy_J_per_m2": 1.32, "ceramic_surface_energy_mean_of_both_faces_J_per_m2": 2.75, "first_layer_above_highest_ceramic_atom_angstrom": 1.64, "first_layer_to_nearest_ceramic_atom": {"Ga–W": {"least_angstrom": 2.64, "mean_angstrom": 2.69}, "Ga–Si": {"least_angstrom": 2.76, "mean_angstrom": 3.38}}, "in_the_top_angstrom_of_a_cell_of_the_bare_face": "1 Si and 2 W", "area_angstrom2": 100.4, "film_principal_strains": [0.0423, -0.0382], "angle_as_laid_between_film_shortest_in_plane_bond_and_face_shortest_repeat_degrees": 35.8, "k_mesh": [3, 3, 1], "crystals": ["W₅Si₃ is indexed in I4/mcm, with a = 9.601 Å, c = 4.930 Å, as DFT relaxed it. It started from the Materials Project's entry mp-31219, which PET-MAD relaxed first.", "Ga is indexed in Cmce, with a = 4.461 Å, b = 7.564 Å, c = 4.491 Å, as DFT relaxed it."], "structure_relaxed_by_PET_MAD": {"cell_angstrom": [[8.905, -4.634, 0.0], [3.857, 9.269, 0.0], [0.0, 0.0, 34.573]], "elements": ["W", "W", "W", "W", "W", "W", "Si", "Si", "Si", "W", "W", "W", "W", "W", "W", "Si", "Si", "Si", "Si", "Si", "Si", "W", "W", "W", "W", "W", "W", "W", "W", "W", "W", "W", "W", "Si", "Si", "Si", "W", "W", "W", "W", "W", "W", "Si", "Si", "Si", "Si", "Si", "Si", "W", "W", "W", "W", "W", "W", "Si", "Si", "Si", "W", "W", "W", "W", "W", "W", "Si", "Si", "Si", "Si", "Si", "Si", "W", "W", "W", "W", "W", "W", "W", "W", "W", "W", "W", "W", "Si", "Si", "Si", "W", "W", "W", "W", "W", "W", "Si", "Si", "Si", "Si", "Si", "Si", "Ga", "Ga", "Ga", "Ga", "Ga", "Ga", "Ga", "Ga", "Ga", "Ga", "Ga", "Ga", "Ga", "Ga", "Ga", "Ga", "Ga", "Ga", "Ga", "Ga", "Ga", "Ga", "Ga", "Ga", "Ga", "Ga", "Ga", "Ga", "Ga", "Ga", "Ga", "Ga", "Ga", "Ga", "Ga", "Ga", "Ga", "Ga", "Ga", "Ga", "Ga", "Ga", "Ga", "Ga", "Ga", "Ga", "Ga", "Ga", "Ga", "Ga", "Ga", "Ga", "Ga", "Ga", "Ga", "Ga", "Ga", "Ga", "Ga", "Ga"], "positions_angstrom": [[1.915, 0.762, 18.04], [9.169, 0.691, 17.949], [7.455, 5.323, 18.01], [4.464, 1.571, 18.012], [2.759, 6.264, 18.035], [6.094, -3.011, 17.948], [2.349, 3.489, 18.091], [9.561, 3.491, 18.078], [4.029, -1.163, 18.092], [4.548, 4.291, 17.098], [11.782, 4.294, 17.095], [6.239, -0.333, 17.065], [9.035, -1.97, 17.066], [7.345, 2.666, 17.094], [5.689, 7.299, 17.097], [1.036, 0.356, 15.718], [8.244, 0.381, 15.675], [6.555, 5.004, 15.704], [5.342, 1.966, 15.703], [3.675, 6.583, 15.72], [7.032, -2.688, 15.678], [2.761, 2.327, 15.686], [9.993, 2.331, 15.674], [4.441, -2.312, 15.658], [1.933, 4.636, 15.66], [9.14, 4.628, 15.656], [3.609, -0.004, 15.682], [9.011, -1.973, 14.333], [7.323, 2.662, 14.335], [5.635, 7.294, 14.33], [4.593, 4.294, 14.329], [11.818, 4.292, 14.339], [6.269, -0.34, 14.329], [2.354, 3.464, 13.395], [9.575, 3.468, 13.392], [4.024, -1.153, 13.394], [4.472, 1.626, 13.302], [2.795, 6.264, 13.306], [6.157, -3.011, 13.294], [1.906, 0.692, 13.307], [9.132, 0.695, 13.298], [7.442, 5.326, 13.302], [6.801, 1.162, 12.29], [5.117, 5.794, 12.289], [8.485, -3.476, 12.292], [5.958, 3.477, 12.29], [4.277, 8.112, 12.291], [7.642, -1.158, 12.29], [9.972, -1.624, 11.274], [8.289, 3.01, 11.274], [6.606, 7.644, 11.274], [3.631, 3.941, 11.274], [10.854, 3.941, 11.274], [5.314, -0.693, 11.274], [3.19, 1.159, 11.167], [10.413, 1.159, 11.167], [8.73, 5.793, 11.167], [5.439, 1.975, 10.247], [3.756, 6.61, 10.247], [7.122, -2.659, 10.247], [0.942, 0.342, 10.247], [8.164, 0.342, 10.247], [6.482, 4.976, 10.247], [9.106, -1.939, 8.897], [7.423, 2.696, 8.897], [5.74, 7.33, 8.897], [4.497, 4.256, 8.897], [11.72, 4.256, 8.897], [6.18, -0.378, 8.897], [10.831, 0.008, 8.89], [9.148, 4.643, 8.89], [3.608, 0.008, 8.89], [2.773, 2.309, 8.89], [9.996, 2.309, 8.89], [8.313, 6.943, 8.89], [0.983, 0.357, 7.539], [8.205, 0.357, 7.539], [6.522, 4.992, 7.539], [5.398, 1.96, 7.539], [3.715, 6.595, 7.539], [7.081, -2.674, 7.539], [3.19, 1.159, 6.473], [10.413, 1.159, 6.473], [8.73, 5.794, 6.473], [3.63, 3.94, 6.581], [10.852, 3.94, 6.581], [5.313, -0.694, 6.581], [9.974, -1.622, 6.581], [8.291, 3.012, 6.581], [6.608, 7.646, 6.581], [5.96, 3.476, 5.501], [4.277, 8.11, 5.501], [7.643, -1.159, 5.501], [6.803, 1.159, 5.5], [5.12, 5.793, 5.5], [8.486, -3.476, 5.5], [18.937, -2.883, 20.269], [13.264, 3.522, 19.288], [14.775, 6.614, 20.407], [20.376, 3.483, 19.256], [18.626, 8.062, 19.323], [14.013, 1.164, 19.295], [17.878, 0.767, 20.308], [16.954, 5.089, 20.386], [21.09, 1.114, 19.412], [19.717, 5.857, 19.42], [19.877, -0.273, 21.469], [14.667, 4.09, 21.498], [14.849, 8.966, 21.492], [19.233, 4.263, 21.522], [15.43, 0.304, 21.369], [12.453, 2.17, 21.358], [16.931, 2.79, 21.54], [17.097, 7.61, 21.5], [21.445, 2.767, 21.535], [17.098, -1.727, 21.513], [12.784, 1.974, 23.866], [17.117, 1.974, 23.866], [16.879, 6.608, 23.866], [21.451, 1.974, 23.866], [17.356, -2.661, 23.866], [19.601, -4.19, 23.866], [15.029, 0.444, 23.866], [14.791, 5.079, 23.866], [19.363, 0.444, 23.866], [19.124, 5.079, 23.866], [12.665, 4.291, 25.291], [16.998, 4.291, 25.291], [12.903, -0.344, 25.291], [21.332, 4.291, 25.291], [17.237, -0.344, 25.291], [19.482, -1.873, 25.291], [14.91, 2.762, 25.291], [14.672, 7.396, 25.291], [19.244, 2.762, 25.291], [15.149, -1.873, 25.291], [19.523, -2.661, 27.648], [14.951, 1.974, 27.648], [14.712, 6.608, 27.648], [19.284, 1.974, 27.648], [19.046, 6.608, 27.648], [12.863, 0.444, 27.648], [17.196, 0.444, 27.648], [16.958, 5.079, 27.648], [21.53, 0.444, 27.648], [21.291, 5.079, 27.648], [19.403, -0.344, 29.073], [14.832, 4.291, 29.073], [14.593, 8.925, 29.073], [19.165, 4.291, 29.073], [15.07, -0.344, 29.073], [12.743, 2.762, 29.073], [17.077, 2.762, 29.073], [16.838, 7.396, 29.073], [21.41, 2.762, 29.073], [17.315, -1.873, 29.073]]}, "structure_relaxed_by_DFT": {"cell_angstrom": [[8.905, -4.634, 0.0], [3.857, 9.269, 0.0], [0.0, 0.0, 34.573]], "elements": ["W", "W", "W", "W", "W", "W", "Si", "Si", "Si", "W", "W", "W", "W", "W", "W", "Si", "Si", "Si", "Si", "Si", "Si", "W", "W", "W", "W", "W", "W", "W", "W", "W", "W", "W", "W", "Si", "Si", "Si", "W", "W", "W", "W", "W", "W", "Si", "Si", "Si", "Si", "Si", "Si", "W", "W", "W", "W", "W", "W", "Si", "Si", "Si", "W", "W", "W", "W", "W", "W", "Si", "Si", "Si", "Si", "Si", "Si", "W", "W", "W", "W", "W", "W", "W", "W", "W", "W", "W", "W", "Si", "Si", "Si", "W", "W", "W", "W", "W", "W", "Si", "Si", "Si", "Si", "Si", "Si", "Ga", "Ga", "Ga", "Ga", "Ga", "Ga", "Ga", "Ga", "Ga", "Ga", "Ga", "Ga", "Ga", "Ga", "Ga", "Ga", "Ga", "Ga", "Ga", "Ga", "Ga", "Ga", "Ga", "Ga", "Ga", "Ga", "Ga", "Ga", "Ga", "Ga", "Ga", "Ga", "Ga", "Ga", "Ga", "Ga", "Ga", "Ga", "Ga", "Ga", "Ga", "Ga", "Ga", "Ga", "Ga", "Ga", "Ga", "Ga", "Ga", "Ga", "Ga", "Ga", "Ga", "Ga", "Ga", "Ga", "Ga", "Ga", "Ga", "Ga"], "positions_angstrom": [[1.918, 0.75, 17.984], [9.164, 0.713, 17.942], [7.457, 5.318, 17.996], [4.461, 1.589, 17.962], [2.753, 6.281, 18.013], [6.1, -3.022, 17.94], [2.34, 3.502, 18.052], [9.557, 3.489, 18.031], [4.03, -1.176, 18.05], [4.546, 4.303, 17.076], [11.791, 4.296, 17.087], [6.237, -0.338, 17.041], [9.034, -1.968, 17.041], [7.333, 2.664, 17.083], [5.68, 7.298, 17.077], [1.033, 0.357, 15.69], [8.246, 0.383, 15.67], [6.554, 5.014, 15.696], [5.339, 1.97, 15.676], [3.672, 6.58, 15.705], [7.028, -2.691, 15.67], [2.758, 2.328, 15.67], [9.992, 2.332, 15.663], [4.441, -2.31, 15.65], [1.928, 4.636, 15.655], [9.14, 4.629, 15.654], [3.612, -0.002, 15.67], [9.009, -1.973, 14.323], [7.325, 2.669, 14.33], [5.639, 7.295, 14.323], [4.588, 4.298, 14.322], [11.812, 4.291, 14.333], [6.269, -0.338, 14.32], [2.349, 3.475, 13.39], [9.571, 3.475, 13.386], [4.024, -1.152, 13.389], [4.474, 1.632, 13.298], [2.796, 6.269, 13.301], [6.157, -3.011, 13.295], [1.901, 0.69, 13.302], [9.126, 0.698, 13.298], [7.437, 5.324, 13.298], [6.801, 1.163, 12.285], [5.117, 5.795, 12.284], [8.483, -3.477, 12.286], [5.959, 3.478, 12.285], [4.276, 8.112, 12.286], [7.642, -1.157, 12.286], [9.972, -1.624, 11.274], [8.289, 3.01, 11.274], [6.606, 7.644, 11.274], [3.631, 3.941, 11.274], [10.854, 3.941, 11.274], [5.314, -0.693, 11.274], [3.19, 1.159, 11.167], [10.413, 1.159, 11.167], [8.73, 5.793, 11.167], [5.439, 1.975, 10.247], [3.756, 6.61, 10.247], [7.122, -2.659, 10.247], [0.942, 0.342, 10.247], [8.164, 0.342, 10.247], [6.482, 4.976, 10.247], [9.106, -1.939, 8.897], [7.423, 2.696, 8.897], [5.74, 7.33, 8.897], [4.497, 4.256, 8.897], [11.72, 4.256, 8.897], [6.18, -0.378, 8.897], [10.831, 0.008, 8.89], [9.148, 4.643, 8.89], [3.608, 0.008, 8.89], [2.773, 2.309, 8.89], [9.996, 2.309, 8.89], [8.313, 6.943, 8.89], [0.983, 0.357, 7.539], [8.205, 0.357, 7.539], [6.522, 4.992, 7.539], [5.398, 1.96, 7.539], [3.715, 6.595, 7.539], [7.081, -2.674, 7.539], [3.19, 1.159, 6.473], [10.413, 1.159, 6.473], [8.73, 5.794, 6.473], [3.63, 3.94, 6.581], [10.852, 3.94, 6.581], [5.313, -0.694, 6.581], [9.974, -1.622, 6.581], [8.291, 3.012, 6.581], [6.608, 7.646, 6.581], [5.96, 3.476, 5.501], [4.277, 8.11, 5.501], [7.643, -1.159, 5.501], [6.803, 1.159, 5.5], [5.12, 5.793, 5.5], [8.486, -3.476, 5.5], [18.952, -2.806, 20.239], [13.273, 3.541, 19.279], [14.792, 6.599, 20.337], [20.388, 3.486, 19.208], [18.613, 8.063, 19.298], [14.006, 1.167, 19.285], [17.908, 0.589, 20.254], [16.944, 5.047, 20.307], [21.135, 1.143, 19.377], [19.637, 5.822, 19.367], [19.944, -0.302, 21.42], [14.712, 4.039, 21.459], [14.78, 8.937, 21.423], [19.254, 4.262, 21.486], [15.507, 0.392, 21.299], [12.447, 2.03, 21.279], [17.049, 2.747, 21.436], [17.09, 7.587, 21.429], [21.452, 2.774, 21.494], [16.897, -1.922, 21.406], [12.796, 1.975, 23.821], [17.13, 1.975, 23.821], [16.891, 6.61, 23.821], [21.463, 1.975, 23.821], [17.368, -2.659, 23.821], [19.613, -4.188, 23.821], [15.042, 0.446, 23.821], [14.803, 5.08, 23.821], [19.375, 0.446, 23.821], [19.137, 5.08, 23.821], [12.677, 4.292, 25.246], [17.01, 4.292, 25.246], [12.915, -0.342, 25.246], [21.344, 4.292, 25.246], [17.249, -0.342, 25.246], [19.494, -1.871, 25.246], [14.922, 2.763, 25.246], [14.684, 7.398, 25.246], [19.256, 2.763, 25.246], [15.161, -1.871, 25.246], [19.535, -2.659, 27.602], [14.963, 1.975, 27.602], [14.724, 6.61, 27.602], [19.296, 1.975, 27.602], [19.058, 6.61, 27.602], [12.875, 0.446, 27.602], [17.208, 0.446, 27.602], [16.97, 5.08, 27.602], [21.542, 0.446, 27.602], [21.303, 5.08, 27.602], [19.416, -0.342, 29.027], [14.844, 4.292, 29.027], [14.605, 8.927, 29.027], [19.177, 4.292, 29.027], [15.082, -0.342, 29.027], [12.756, 2.763, 29.027], [17.089, 2.763, 29.027], [16.851, 7.398, 29.027], [21.422, 2.763, 29.027], [17.327, -1.871, 29.027]]}, "work_of_adhesion_is_capped": "The calculated work to part is larger than the metal's own work of cohesion, so the work of adhesion is the latter. The work to part is the interface's, and a margin of under about 0.1 J/m² doesn't settle which would break first.", "notes_on_the_results": {"warnings": ["The first layer's atoms have moved sideways against one another by 1.1 Å in rms, so that layer has turned or rearranged under the rest of the film, and the results are for that structure. In PET-MAD this placing takes 2.87 J/m² to part, against a median of 2.80 for all 16.", "Ga(010) is a costly face of α-Ga (1.32 J/m², against 0.75 for (100) by the same method), so it overstates how strongly gallium can hold."]}, "run_times": ["search of a film's placings with PET-MAD (156 atoms): 249 s on 16 vCPUs (Intel Xeon).", "r²SCAN+rVV10 relaxation of a slab, 5 runs (60 to 156 atoms): 49 to 579 s each on 16 vCPUs (AMD EPYC)."]}